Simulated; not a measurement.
{"formula": "BeBr2", "space_group": "Ibam", "property": "relaxed structure and ground state", "method": {"name": "PBE0", "program": "dft", "in_general": "The crystal is relaxed with density functional theory in a plane-wave PAW code, using PBE0, a hybrid functional with a quarter of exact exchange, with spin. DFT starts from a learned potential's guess (PET-MAD or PET-OMat) where that lies near the starting structure, and from the starting structure too where the guess goes far. A few collinear magnetic orders are tried wherever a moment survives, and the relaxation keeps the starting symmetry unless such an order lowers it. All this is at 0 K, for perfectly ordered crystals, without zero-point energy, spin–orbit coupling, a Hubbard U or long-range dispersion forces. Here r²SCAN relaxes each crystal first and searches its magnetic orders. PBE0 then relaxes it again on a coarser k-mesh, and its energy is corrected to the usual mesh by the change that r²SCAN shows between the two. In HSE06, where we tested it, that leaves an error of about 2 meV per atom in an insulator, and up to 20 in a metal. Where both functionals give a crystal no moments and a gap of over 0.15 eV, and r²SCAN shows that the coarser mesh displaces its structure, that is corrected in the same way."}, "caution": "Some of these results are doubtful; see the notes after them.", "values": {"volume_Å3_per_atom": 35.37, "density_g_per_cm3": 2.64, "formation_energy_eV_per_atom": -1.164, "band_gap_eV": 7.14, "least_direct_gap_eV": 7.24, "magnetic_order": "none"}, "structure": {"cell": {"a": 6.454, "b": 11.825, "c": 5.561}, "sites": [["Be", "4a", 0, 0, 0.25], ["Br", "8j", 0.1847, 0.1008, 0]], "relaxed_in": "PBE0", "starting_structure": "a measured one from the Crystallography Open Database", "before_relaxation": {"space_group": "Ibam", "cell": {"a": 5.569, "b": 10.405, "c": 5.543}, "sites": [["Be", "4a", 0, 0, 0.25], ["Br", "8j", 0.2142, 0.115, 0]]}}, "measured": ["Measured at an unlisted temperature: a = 5.569 Å, b = 10.405 Å and c = 5.543 Å (Zhurnal Neorganicheskoi Khimii 45, 1619, 2000; COD 1526850). The relaxed volume is 32.1% larger. In the measured cell, the relaxed fractional coordinates put every atom within 0.23 Å of its measured place."], "notes_on_the_results": {"notes": ["Relaxed BeBr₂: space group Ibam, 6 atoms in the primitive cell, 35.37 Å³ per atom, 2.64 g/cm³", "Neighbours: Be has 4 Br at 2.19 Å [BeBr₄ tetrahedron, angles 101 to 114°]. Br has 2 Be at 2.19 Å (79° apart). The shortest Be–Be distance is 2.78 Å.", "The strongest bonds, judged by their lengths, form chains, and the shortest contact between those is Br–Br at 4.57 Å.", "Formation energy: −1.164 eV per atom, from hcp Be (space group P6_3/mmc) and solid Br₂ (space group Cmce).", "Magnetism: no moments.", "r²SCAN had relaxed the crystal to 28.71 Å³ per atom.", "Band gap (PBE0): 7.14 eV, indirect, from the zone-boundary point k = (0.5, 0.5, 0) to Γ. The least direct gap is 7.24 eV, at Γ. On this structure r²SCAN's gap is 5.92 eV, and its least direct gap is 6.02 eV. Here k is in the reciprocal axes of the conventional cell."], "on_the_method": {"caveats": ["Its layers, chains or molecules are all but unbound in this functional, so its volume probably depends on where the relaxation stopped."]}}, "run_times": {"this_calculation": ["r²SCAN single point, 3 runs (6 atoms): from 3 s (16 k-points) to 5 s (200 k-points) on 4 vCPUs (AMD EPYC), summing to 13 s.", "r²SCAN relaxation, 2 runs (6 atoms): 5 s (72 k-points, 6 steps) and 6 s (245 k-points, 2 steps) on 4 vCPUs (AMD EPYC).", "PBE0 relaxation, 2 runs (6 atoms, 16 k-points): 9 s (2 steps) and 10 s (8 steps) on 16 vCPUs (AMD EPYC).", "r²SCAN single point with band energies, 2 runs (6 atoms, 48 k-points): 4 s (bands at 11 k-points) and 6 s (bands at 62 k-points) on 4 vCPUs (AMD EPYC).", "PBE0 single point with band energies (6 atoms, 32 k-points, bands at 2 k-points): 7 s on 16 vCPUs (AMD EPYC).", "Together these used 9.2 vCPU-minutes."]}}